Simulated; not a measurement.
{"formula": "La3Tc2O10", "space_group": "C2/m", "property": "refractive index and optical absorption", "method": {"name": "r²SCAN by independent particles, moved to HSE06's gap, without excitons, local fields, phonons or spin–orbit coupling", "program": "dft", "known_error": "We have no test on magnets, and in our tests on 54 other crystals with direct gaps over 1.2 eV, it missed the refractive index measured below the gap by 3% on average."}, "notes": ["The onsets share the error of HSE06's gap. We have no test on such magnets, and in our tests on 44 magnetic insulators of 3d metals HSE06 missed the measured gap by 0.7 eV on average.", "The remaining notes are on the crystal's structure and ground state.", "r²SCAN can choose the wrong magnetic order, or give one to a crystal that really has none."], "caution": "Some of these results are doubtful; see the notes after them.", "values": {"refractive_index_at_long_wavelengths": 2.78, "electronic_permittivity": 7.74, "refractive_index_at_589_nm": 2.57, "refractive_index_at_589_nm_by_polarisation": {"at 11° from a": 2.41, "at 35° from c": 2.6, "at 13° from b": 2.7}, "birefringence_at_long_wavelengths": 0.648, "birefringence_at_589_nm": 0.291, "abbe_number": null, "onset_of_direct_absorption_at_1_per_μm_eV": 1.15, "onset_above_band_gap_eV": 0.12, "onset_of_direct_absorption_at_10_per_μm_eV": 1.2, "direct_absorption_at_589_nm_per_μm": 1.5, "efficiency_of_an_ideal_solar_cell_0.5_μm_thick_by_direct_absorption_percent": 27.0}, "structure": {"cell": {"a": 7.859, "b": 7.801, "c": 7.14, "beta": 114.8}, "sites": [["La", "2a", 0, 0, 0], ["La", "4h", 0, 0.2586, 0.5], ["Tc", "4i", 0.3638, 0, 0.8274], ["O", "4i", 0.0953, 0, 0.7198], ["O", "4i", 0.3249, 0, 0.5261], ["O", "4i", 0.3532, 0, 0.0928], ["O", "8j", 0.1287, 0.2665, 0.2112]], "relaxed_in": "r²SCAN", "starting_structure": "a guess, made by putting other elements into another crystal's structure, and relaxing or resizing it with learned potentials"}, "ground_state": {"method": "r²SCAN", "program": "dft", "energy_above_hull_meV_per_atom": 3, "magnetic_order": "antiferromagnetic"}, "notes_on_the_results": {"notes": ["Every transition is moved up by 0.58 eV, which makes the least direct gap 1.15 eV, as in HSE06. The band gap in HSE06 is 1.04 eV, and without phonons nothing is absorbed between the two.", "The transition across r²SCAN's least direct gap is weak: its Kane energy 2|p|²/m is 0.10 eV, as a mean over polarisations. No transition at that point up to 3.0 eV higher has a mean Kane energy of 1 eV. But absorption is strong just above that gap, so the transition across the least direct gap doesn't describe the edge.", "The polarisations' onsets lie close together: their spread, from where one reaches 1 per μm to where all do, is 0.04 eV.", "Up to 8 eV, the mean ε₂, smoothed by 0.1 eV, has peaks of 7.4 at 1.3 eV and 8.8 at 3.3 eV.", "Light of 589 nm lies above the direct gap, so the index there is the real part of a complex one, which we haven't tested and which can change fast with the wavelength. The mean index rises by 0.4722 from 656 to 486 nm, for an Abbe number of 3.3, which doesn't count, since the crystal absorbs at or near those wavelengths.", "Sunlight (AM1.5G) offers 46.2 mA/cm² above the band gap of 1.04 eV, of which a film 500 nm thick on a mirror, with no reflection at its front, absorbs 39.4 by direct transitions. With only the radiative loss of a perfect absorber with that gap, a film's efficiency would be 27.0%. That is as uncertain as the absorption near the edge.", "The shift exceeds the gap that it corrects, so the strength of the absorption near the edge is uncertain. Where that absorption is strong, the index is uncertain too, even at long wavelengths. In a magnet one shift for all transitions is crude, and those within an ion's own shell, which colour many such crystals, are missing. r²SCAN misplaces the f levels of La, so the transitions from or to them are unreliable.", "HSE06 can hold up moments and open a false gap in a compound of a 4d or 5d metal that is really a metal, as many ruthenates and molybdates are.", "The remaining notes are on the crystal's structure and ground state.", "In r²SCAN, a gap as narrow as this crystal's is often half the real one, or less."]}, "run_times": {"this_property": ["HSE06 single point with band energies (30 atoms, 24 k-points, bands at 5 k-points, spin-polarised): 2.7 min on 16 vCPUs (Intel Xeon).", "r²SCAN single point with independent-particle optics (30 atoms, 96 k-points, 302 bands, k·p interpolation between the k-points, spin-polarised): 2.2 min on 16 vCPUs (AMD EPYC).", "r²SCAN single point with independent-particle optics (30 atoms, 96 k-points, 1 k-point for the optics, 130 empty bands, spin-polarised): 74 s on 16 vCPUs (AMD EPYC).", "Together these used 98 vCPU-minutes."]}}